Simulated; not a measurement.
{"formula": "EuF3", "space_group": "Pnma", "property": "Bader charges", "method": {"name": "r²SCAN, with Bader's analysis of the density", "program": "our DFT code", "known_error": "In our tests on over 100 crystals, our DFT code's and VASP's mean charges of an element differed by 0.01 e in the median, and by about 0.3 e at most, in perchlorates, where our DFT code's match a calculation with all the electrons."}, "notes": ["A Bader charge is not an oxidation state: in a salt it's usually smaller, and in an alloy it also counts how the atoms share the space.", "Our own script averages the atoms' charges, and gives any maximum of the density on a bond between two like atoms of a non-metal or metalloid to those atoms.", "The remaining notes are on the crystal's structure and ground state.", "r²SCAN puts Eu's filled 4f levels too high, which narrows the gap of a compound of divalent Eu or closes it, and its volume can be 5% too small. It also binds trivalent Eu too weakly, by about 0.6 eV for each Eu atom beyond its usual error, in our test against measurement.", "Beside the open 4f shell of trivalent Ce, Eu or Yb, the gap in r²SCAN usually opens at the 4f levels, and was 4 to 8 times too narrow in our tests on five oxides.", "r²SCAN can choose the wrong magnetic order, or give one to a crystal that really has none."], "caution": "The crystal's structure or ground state is in some doubt; see the notes after the results.", "structure": {"cell": {"a": 6.64, "b": 7.017, "c": 4.368}, "sites": [["Eu", "4c", 0.133, 0.25, 0.0642], ["F", "4c", 0.4817, 0.25, 0.9267], ["F", "8d", 0.1652, 0.5657, 0.8961]], "relaxed_in": "r²SCAN", "starting_structure": "a measured one from the Crystallography Open Database"}, "values": {"mean_charges_e": {"Eu": 2.36, "F": -0.79}, "mean_basin_volumes_Å3": {"Eu": 13.8, "F": 12.3}}, "ground_state": {"method": "r²SCAN", "program": "our DFT code", "energy_above_hull_meV_per_atom": 0, "magnetic_order": "ferromagnetic", "kind_of_order_is_decided_in_this_method": false}, "notes_on_the_results": {"notes": ["The remaining notes are on the crystal's structure and ground state.", "Its Eu has a moment of about 6 μB, which marks it as trivalent, or nearly so. The real trivalent ion has no moment in its ground state, since its orbital moment, which is left out here, cancels its spin. r²SCAN also puts its one empty majority-spin 4f level at or just above the Fermi level, which closes any real gap or makes it far too narrow.", "The magnetic order is undecided, since the lowest states are too close to rank with confidence.", "The gap depends on the order: in r²SCAN and on the same k-points, another state, with opposed spins and no net moment, has a gap that is 0.08 eV wider.", "A distortion to a lower symmetry strains the crystal by up to 0.4% and shifts atoms by up to 0.03 Å, which is averaged out in the structure that is given."]}, "run_times": {"this_property": ["Our DFT code, r²SCAN single point with Bader charges (32 atoms, 90 k-points, spin-polarised): 2.2 min on 16 vCPUs (AMD EPYC)."]}}